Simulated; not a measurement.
{"formula": "KNaRuF6", "space_group": "P-31c", "property": "Bader charges", "method": {"name": "r²SCAN, with Bader's analysis of the density", "program": "our DFT code", "known_error": "In our tests on over 100 crystals, our DFT code's and VASP's mean charges of an element differed by 0.01 e in the median, and by about 0.3 e at most, in perchlorates, where our DFT code's match a calculation with all the electrons."}, "notes": ["A Bader charge is not an oxidation state: in a salt it's usually smaller, and in an alloy it also counts how the atoms share the space.", "Our own script averages the atoms' charges, and gives any maximum of the density on a bond between two like atoms of a non-metal or metalloid to those atoms.", "The remaining notes are on the crystal's structure and ground state.", "r²SCAN can choose the wrong magnetic order, or give one to a crystal that really has none."], "caution": "The crystal's structure or ground state is in some doubt; see the notes after the results.", "structure": {"cell": {"a": 5.656, "c": 10.941}, "sites": [["K", "2b", 0, 0, 0], ["Na", "2c", "1/3", "2/3", 0.25], ["Ru", "2d", "2/3", "1/3", 0.25], ["F", "12i", 0.0487, 0.391, 0.6496]], "relaxed_in": "r²SCAN", "starting_structure": "a calculated one from the Alexandria database"}, "values": {"mean_charges_e": {"K": 0.92, "Na": 0.91, "Ru": 2.2, "F": -0.67}, "mean_basin_volumes_Å3": {"K": 20.7, "Na": 8.3, "Ru": 10.6, "F": 17.2}}, "ground_state": {"method": "r²SCAN", "program": "our DFT code", "energy_above_hull_meV_per_atom": 21, "magnetic_order": "ferromagnetic", "kind_of_order_is_decided_in_this_method": false}, "notes_on_the_results": {"notes": ["The basins leave out 6% of the cell, where the density is under 0.001 electrons per bohr³.", "The remaining notes are on the crystal's structure and ground state.", "The magnetic order is undecided, since the lowest states are too close to rank with confidence.", "A distortion to a lower symmetry strains the crystal by up to 0.8% and shifts atoms by up to 0.03 Å, which is averaged out in the structure that is given.", "Without a U, the gap in r²SCAN of a compound with moments on an open d shell can be several times too narrow.", "The ground state leaves out spin–orbit coupling, which is strong on Ru, and can change or remove the moments, and with them the order and any gap."]}, "run_times": {"this_property": ["Our DFT code, r²SCAN single point with Bader charges (18 atoms, 147 k-points, spin-polarised): 45 s on 16 vCPUs (Intel Xeon)."]}}